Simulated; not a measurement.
{"formula": "CsHoCdTe3", "space_group": "Cmcm", "property": "point defect", "of": {"defect": "Mn on Ho's site"}, "method": {"name": "HSE06 supercell at one k-point, with the atoms held where r²SCAN+rVV10 left them after a search in PBEsol, and corrected for its size", "program": "VASP 6.6.1, with our DFT code for the band gap and the permittivities, and pydefect 0.10.1 for the correction", "known_error": "Twelve levels of V to Ni in five semiconductors, none an oxide or halide, lay 0.2 eV too near the valence band on average and up to 0.75."}, "notes": ["Charges from +4 to −2 were calculated, in a supercell of 48 atoms whose images lie 10.7 Å apart. There, at one mean-value k-point, away from Γ, VASP relaxed 42 defect structures with PBEsol, and then, with r²SCAN+rVV10, the best at each charge that the defect held. A relaxation stops, often at its first step in the second functional, once it is predicted to gain under 4 meV more in the first or 8 meV in the second, and that gain is counted. One that runs out of steps may have up to 50 meV left. The size correction (after Kumagai and Oba) uses a static permittivity of 7.3 to 14.3 by axis.", "Where Mn has a partly filled d or f shell, its levels are less sure, since its structures and spins come from semilocal functionals, and a hybrid too can misplace such a shell.", "Only the nearest neighbours are listed, so longer bonds may be left out.", "The remaining notes are on the crystal's structure and ground state.", "Ho is calculated as trivalent, with its 4f electrons held in the core, so their moment and levels are left out. Its PAW file is pslibrary's, regenerated with an added f projector that was set by agreement with VASP.", "The gap in r²SCAN+rVV10 is typically 20 to 30% too narrow, by our tests.", "With spin–orbit coupling a gap in r²SCAN+rVV10 is usually too narrow, so it needn't be nearer the real one than the gap without.", "The ground state's values with spin–orbit coupling are our DFT code's without it, plus the changes that VASP finds in r²SCAN, since our DFT code can't add it with our PAW files that hold 4f electrons in the core."], "caution": "The crystal's structure or ground state is in some doubt; see the notes after the results.", "values": {"host_band_gap_eV": 2.19, "stable_charges": [0, -1], "transition_levels": [{"charges": "0/-1", "above_valence_band_eV": 0.41, "below_conduction_band_eV": 1.78}]}, "structure": {"cell": {"a": 4.476, "b": 16.729, "c": 11.731}, "sites": [["Cs", "4c", 0, 0.2512, 0.25], ["Ho", "4a", 0, 0, 0], ["Cd", "4c", 0, 0.5414, 0.25], ["Te", "4c", 0, 0.936, 0.25], ["Te", "8f", 0, 0.3758, 0.5442]], "relaxed_in": "r²SCAN+rVV10", "starting_structure": "a measured one from the Crystallography Open Database"}, "ground_state": {"method": "r²SCAN+rVV10", "program": "our DFT code", "energy_above_hull_meV_per_atom": 0, "magnetic_order_without_4f_moments": "none"}, "notes_on_the_results": {"notes": ["VASP then ran HSE06 on six of the defect's structures and on the perfect cell, with the atoms held. Those are the states that were stable in r²SCAN or might become so, with any other spin that lay lowest in PBEsol but that neither of the two could hold, and the hybrid hasn't tested any other charge. The valence-band top is the perfect cell's highest level, moved by r²SCAN's step from its k-point to the true top, and the gap of 2.2 eV is HSE06's by our DFT code. These values leave out spin–orbit coupling, which narrows the ground state's gap by 0.25 eV. The 4f electrons of Ho are held in the core, so any band edge, level or trapping that they would bring is left out.", "As the Fermi level rises through the gap, the defect's charge goes from 0 to −1. (0/−1) lies 0.41 eV above the valence-band top and 1.78 eV below the conduction-band bottom. No positive state was found to be stable in the gap (though the crossing (+1/0) lies only 0.36 eV inside the valence band).", "Counting from the valence-band top, the study from r²SCAN+rVV10's energies, in the same gap, has (0/−1) at 0.58 eV.", "At a charge of 0, with four unpaired electrons and 89% of the atoms' spin on one Mn, it has 6 Te at 2.81 to 3.22 Å and 4 Cd at 3.73 Å, where Ho had 6 Te at 3.11 Å and 4 Cd at 3.75 Å. At a charge of −1, with five unpaired electrons and 98% of the atoms' spin on one Mn, it has 6 Te at 2.98 to 3.15 Å and 4 Cd at 3.72 Å, where Ho had 6 Te at 3.11 Å and 4 Cd at 3.75 Å.", "In HSE06 some of the charge is in a band at a charge of +4, +2 and −2, so those are left out.", "The remaining notes are on the crystal's structure and ground state.", "The ground state's band edges weren't searched for again with spin–orbit coupling, so its gap with that may be too wide."]}, "run_times": {"this_property": ["Our DFT code, r²SCAN single point, 2 runs (12 atoms): 14 s (24 k-points) and 29 s (120 k-points) on 4 vCPUs (Intel Xeon).", "Our DFT code, r²SCAN single point with band energies (12 atoms, 24 k-points, bands at 48 k-points): 6 s on 16 vCPUs (AMD EPYC).", "Our DFT code, r²SCAN single point with band energies, 2 runs (12 atoms): 20 s (24 k-points, bands at 8 k-points) and 31 s (81 k-points, bands at 4 k-points) on 4 vCPUs (Intel Xeon).", "Our DFT code, HSE06 single point with band energies (12 atoms, 24 k-points, bands at 1 k-point): 2.5 min on 16 vCPUs (AMD EPYC).", "Our DFT code, r²SCAN DFPT Γ-point phonons, permittivity and Born charges with their ground state (12 atoms, 48 k-points, 256-point k-mesh for the field's response in a reduced basis): 9.7 min on 16 vCPUs (AMD EPYC).", "pydefect, finite-size charge corrections, 48 runs: 2 to 4 s each on 4 vCPUs, summing to 2.0 min.", "Its runs, timed or not, include those on the perfect crystal, and the semilocal search for the defect's structures."]}}